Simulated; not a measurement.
{"formula": "Ba5P4", "space_group": "Cmce", "property": "large polarons", "method": {"name": "r²SCAN+rVV10, by Fröhlich's model and Feynman's solution of it, from the band masses, the Born charges and the vibrations at Γ, with the response to a field in r²SCAN", "program": "dft", "known_error": "In our tests on six simple semiconductors and halides, the electrons' coupling lay within 20% of the value that follows from measurements in five (listed by Devreese, arXiv:cond-mat/0004497) and was half of it in CuCl (whose measured phonon we took from memory), and holes, edges of d or f bands and compounds of Pb, Bi or Po weren't tested."}, "notes": ["Masses are in electron masses, at the polar phonons' energy from each band edge, and α is the Fröhlich coupling. The model leaves out short-range forces, which can trap a carrier whatever its α.", "Here k is in the reciprocal vectors of the cell that is given.", "The remaining notes are on the crystal's structure and ground state.", "The gap in r²SCAN+rVV10 is typically 20 to 30% too narrow, by our tests."], "caution": "Some of these results are doubtful; see the notes after them.", "structure": {"cell": {"a": 16.526, "b": 8.346, "c": 8.429}, "sites": [["Ba", "4a", 0, 0, 0], ["Ba", "16g", 0.1471, 0.1686, 0.3359], ["P", "8d", 0.1975, 0, 0], ["P", "8f", 0, 0.0977, 0.5961]], "relaxed_in": "r²SCAN+rVV10", "starting_structure": "a calculated one from the Materials Project"}, "values": {"electron_frohlich_coupling": null, "electron_polaron_binding_meV": null, "electron_polaron_mass_m_e": null, "hole_frohlich_coupling": 1.73, "hole_polaron_binding_meV": 42, "hole_polaron_mass_m_e": 1.1, "mean_longitudinal_polar_phonon_meV": 23}, "ground_state": {"method": "r²SCAN+rVV10", "program": "dft", "energy_above_hull_meV_per_atom": 0, "magnetic_order": "none"}, "notes_on_the_results": {"notes": ["ε∞ is 8.30 and ε₀ is 22.5, and 1/ε∞ − 1/ε₀, as a mean over directions, is 0.0759. The longitudinal polar modes that screen most lie between 11 and 31 meV.", "Electrons, at a point near k = (0, 0.4, 0.22): the conductivity mass is 1.3, and α uses ⟨√m⟩² = 2.4. Summed over the polar modes, α is 2.97, and with a mean phonon of 23 meV the length √(ħ/2mω) is 8.2 Å. The polaron is bound by 71.9 meV, and its mass is 2.8. With the band's anisotropy, the coupling is taken to add to the polaron's mass as α = 3.60 would in a round band. By direction and band, the masses run from about 0.70 to 16 or more, so one mass stands for them only roughly. None of these numbers for the electrons counts as a value, since in r²SCAN+rVV10 another valley at a point near k = (0.74, 0.39, 0), or a flat stretch of the band, lies within 0.05 eV of their edge, and the model leaves that out.", "Holes, at Γ: the conductivity mass is 0.74, and α uses ⟨√m⟩² = 0.86. Summed over the polar modes, α is 1.73, and with a mean phonon of 24 meV the length √(ħ/2mω) is 13.6 Å. The polaron is bound by 42.0 meV, and its mass is 1.1. With the band's anisotropy, the coupling is taken to add to the polaron's mass as α = 2.14 would in a round band. By direction and band, the masses run from about 0.41 to 3.1 or more, so one mass stands for them only roughly.", "With so narrow a calculated gap, ε∞ and a light band's mass can be far off, and the polarons' values with them."]}, "run_times": {"this_property": ["r²SCAN+rVV10 finite-difference Γ-point phonons with their ground state (18 atoms, 48 k-points): 2.5 min on 16 vCPUs (AMD EPYC).", "r²SCAN DFPT permittivity and Born charges with their ground state (18 atoms, 48 k-points, 48-point k-mesh for the density and further k-points of its own for the field's response): 50 s on 16 vCPUs (AMD EPYC).", "r²SCAN+rVV10 single point with band energies, 7 runs (18 atoms, 3×3×3 k-mesh): from 8 s (bands at 21 k-points) to 25 s (bands at 204 k-points) on 16 vCPUs (AMD EPYC), summing to 82 s.", "r²SCAN+rVV10 single point with band energies, 2 runs (18 atoms, 3×3×3 k-mesh): 9 s (bands at 1 k-point) and 9 s (bands at 4 k-points) on 4 vCPUs (AMD EPYC).", "Together these used 76 vCPU-minutes."]}}